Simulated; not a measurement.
{"formula": "Cs2SO4", "space_group": "Pnma", "property": "the optical frequencies, with the atoms that move in each", "method": {"name": "lattice dynamics at Γ, starting from the crystal as relaxed in B3LYP", "program": "our DFT code", "run_in": "B3LYP", "as_run": ["Our DFT code calculated the vibrations at Γ by perturbation theory in B3LYP, for the relaxed crystal. The force constants come from a coarser k-mesh than usual, and are corrected by the change that r²SCAN shows between the two."], "in_general": "The harmonic frequencies at the zone centre of the primitive cell are calculated in the ground state's own method and magnetic order, for a metal or an insulator. They leave out the longitudinal shift, anharmonicity and the rest of the zone, so they can't show that a crystal is stable. Against 15 or more crystals' measurements, r²SCAN's and HSE06's highest frequency was typically 2 or 3% off, more if soft. Our DFT code gives the force constants, or VASP the forces on displaced atoms, from which our own scripts take them. The scripts impose the crystal's symmetry and the acoustic sum rule, and find the modes."}, "notes": ["Our DFT code calculated the vibrations at Γ by perturbation theory in B3LYP, for the relaxed crystal. The force constants come from a coarser k-mesh than usual, and are corrected by the change that r²SCAN shows between the two."], "structure": {"cell": {"a": 8.456, "b": 6.389, "c": 11.251}, "sites": [["Cs", "4c", 0.0057, 0.25, 0.1998], ["Cs", "4c", 0.3248, 0.25, 0.9122], ["S", "4c", 0.2638, 0.25, 0.5833], ["O", "4c", 0.2045, 0.25, 0.4584], ["O", "4c", 0.439, 0.25, 0.5845], ["O", "8d", 0.2037, 0.0597, 0.645]], "relaxed_in": "B3LYP", "starting_structure": "a measured one from the Crystallography Open Database"}, "values": {"lowest_optical_vibration_at_Γ_in_cm⁻¹": 30, "highest_vibration_at_Γ_without_the_longitudinal_shift_in_cm⁻¹": 1125}, "notes_on_the_results": {"notes": ["Optical vibrations at Γ in cm⁻¹, each with the element that has the largest share of its kinetic energy: 30 (73% Cs), 35 (59% Cs), 37 (89% Cs), 38 (99% Cs), 39 (95% Cs), 40 (85% Cs), 46 (88% Cs), 47 (98% Cs), 48 (96% Cs), 49 (98% Cs), 52 (97% Cs), 53 (87% Cs), 54 (72% Cs), 55 (85% Cs), 55 (55% Cs), 57 (98% Cs), 59 (87% Cs), 60 (84% Cs), 66 (83% Cs), 67 (60% O), 70 (52% Cs), 74 (79% Cs), 74 (76% Cs), 77 (77% O), 82 (84% O), 83 (43% O), 83 (85% O), 84 (52% O), 84 (57% O), 85 (78% O), 88 (87% O), 88 (77% O), 89 (91% O), 90 (80% O), 93 (86% O), 96 (71% O), 96 (69% O), 98 (79% O), 98 (62% O), 102 (87% O), 102 (64% O), 104 (55% O), 104 (90% O), 111 (67% O), 125 (62% O), 434 (100% O), 437 (100% O), 437 (100% O), 438 (100% O), 438 (100% O), 440 (100% O), 440 (100% O), 440 (100% O), 601 (78% O), 603 (79% O), 604 (78% O), 604 (80% O), 604 (78% O), 605 (78% O), 606 (78% O), 606 (79% O), 607 (79% O), 609 (79% O), 609 (81% O), 614 (81% O), 958 (100% O), 958 (100% O), 959 (100% O), 959 (100% O), 1065 (54% O), 1070 (54% O), 1073 (54% O), 1074 (54% O), 1074 (54% O), 1075 (54% O), 1075 (54% O), 1093 (55% O), 1105 (54% O), 1109 (54% O), 1117 (54% O), 1125 (54% O). In a polar crystal these are the transverse frequencies.", "Each element's frequency in cm⁻¹, if one of its atoms moved in every primitive cell, all in step, with the other atoms held, as a root mean square over sites and directions: Cs 58, S 791 and O 586. The root mean square of all the frequencies at Γ, with the three acoustic ones as zero, is 535 cm⁻¹."]}, "run_times": {"this_calculation": ["Our DFT code, B3LYP DFPT Γ-point phonons with their ground state (28 atoms, 8 k-points): 20 min on 32 vCPUs (AMD EPYC).", "Our DFT code, r²SCAN DFPT Γ-point phonons with their ground state, 2 runs (28 atoms): 3.5 min (8 k-points) and 5.7 min (18 k-points) on 16 vCPUs (Intel Xeon).", "Together these used 13 vCPU-hours."]}}